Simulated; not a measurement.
{"formula": "Ti5Pd4Zn", "space_group": "Pmmm", "property": "relaxed structure and formation energy", "method": {"name": "r²SCAN", "program": "dft", "known_error": "On alloys and other crystals with few anions or none in our tests, it missed measured formation enthalpies by 0.05 eV per atom and volumes by 1.5% on average. Its competing phases and elements may have used any of our builds. Put on one zero, their energies agreed within 0.13 meV per atom in nine of ten, but about one magnetic run in fifty ended in another state."}, "notes": ["A learned potential took the relaxation's first steps, and DFT finished it. No distortion of lower symmetry was looked for, except any that an order of spins or orbitals brings, so the crystal may be unstable against one.", "The hull is built from a list of measured and predicted phases of these elements, in the same method. Most of those were relaxed by a learned potential and then loosely by DFT, which in a few left the potential's cell as it was.", "In our tests the cohesive energies of 22 transition metals missed by 0.4 eV per atom on average, and a compound carries its elements' errors in proportion.", "The states at the Fermi level are averaged over about 0.1 eV.", "A label such as Ti1 counts that element's sites, in the structure's order.", "The formation energy is relative to ω-Ti (lower in r²SCAN than its usual form), fcc Pd (ferromagnetic in r²SCAN, unlike the real metal; the moments lower that metal by about 10 meV per Pd atom) and hcp Zn.", "Our list of phases has no other structure of this formula, so none was compared.", "r²SCAN can give a metal moments that are too large, or that the real one lacks, and can choose the wrong order."], "values": {"formation_energy_eV_per_atom": -0.484, "energy_above_hull_meV_per_atom": 41, "cohesive_energy_eV_per_atom": 4.61, "band_gap_eV": 0.0, "states_at_fermi_level_per_eV_per_atom": 0.78, "unenhanced_sommerfeld_coefficient_mJ_per_K2_per_mol_of_atoms": 1.84, "density_g_per_cm3": 7.87, "volume_Å3_per_atom": 15.42, "magnetic_order": "antiferromagnetic", "kind_of_order_is_decided_in_this_method": true, "net_moment_μB_per_formula_unit": 0.0, "dimensions_of_bonding": 3, "is_polar": false, "nearest_neighbours_Å": {"Ti–Zn": 2.77, "Ti–Pd": 2.78}, "neighbours": {"Ti1": "8 Pd at 2.78 Å and 4 Ti at 2.83 Å [cuboctahedron]", "Ti2": "8 Pd (4 at 2.78 and 4 at 2.79 Å) and 4 Ti (3 at 2.83 and 1 at 2.85 Å) [cuboctahedron]", "Ti3": "4 Zn at 2.77 Å, 4 Ti (1 at 2.77, 2 at 2.83 and 1 at 2.85 Å) and 4 Pd at 2.78 Å [cuboctahedron]", "Pd1": "8 Ti at 2.78 Å and 4 Pd (3 at 2.83 and 1 at 2.85 Å) [cuboctahedron]", "Pd2": "8 Ti (4 at 2.78 and 4 at 2.79 Å), 1 Zn at 2.80 Å and 3 Pd (2 at 2.83 and 1 at 2.85 Å) [cuboctahedron]", "Zn": "8 Ti at 2.77 Å, 2 Pd at 2.80 Å and 2 Zn at 2.83 Å [cuboctahedron]"}, "lowest_mixture_of_other_formulas": [{"formula": "Ti2Pd", "space_group": "I4/mmm", "share_of_atoms": 0.5, "formation_energy_eV_per_atom": -0.453, "structure_is_from": "the Materials Project"}, {"formula": "Ti2Pd3Zn", "space_group": "P4mm", "share_of_atoms": 0.4, "formation_energy_eV_per_atom": -0.617, "structure_is_by_analogy": true}, {"formula": "TiPdZn", "space_group": "P6_3/mmc", "share_of_atoms": 0.1, "formation_energy_eV_per_atom": -0.524, "structure_is_by_analogy": true}], "energy_above_that_mixture_meV_per_atom": 41}, "structure": {"cell": {"a": 2.83, "b": 3.859, "c": 14.12}, "sites": [["Ti", "1a", 0, 0, 0], ["Ti", "2q", 0, 0, 0.2003], ["Ti", "2q", 0, 0, 0.4018], ["Pd", "2t", 0.5, 0.5, 0.1003], ["Pd", "2t", 0.5, 0.5, 0.3019], ["Zn", "1h", 0.5, 0.5, 0.5]], "relaxed_in": "r²SCAN", "before_relaxation": {"source": "a calculated one from the Alexandria database", "space_group": "P4/mmm", "cell": {"a": 3.331, "c": 14.273}, "sites": [["Ti", "1a", 0, 0, 0], ["Ti", "2g", 0, 0, 0.1986], ["Ti", "2g", 0, 0, 0.4003], ["Pd", "2h", 0.5, 0.5, 0.1], ["Pd", "2h", 0.5, 0.5, 0.3008], ["Zn", "1d", 0.5, 0.5, 0.5]]}}, "notes_on_the_results": {"notes": ["The crystal's relaxation began in space group P4/mmm with 10 atoms in the primitive cell, and didn't keep that symmetry."]}, "run_times": {"relaxation_and_ground_state": ["The learned potential PET-MAD, first guess at the structure, which DFT may not use (10 atoms): 17 s on 4 vCPUs (AMD EPYC).", "r²SCAN single point, 12 runs (10 atoms): from 9 s (64 k-points, spin-polarised) to 62 s (256 k-points, spin-polarised, light settings) on 4 vCPUs, summing to 5.0 min.", "r²SCAN single point, 26 runs (spin-polarised): from 13 s to 75 s (both of those: 20 atoms, 128 k-points, light settings) on 16 vCPUs, summing to 11 min.", "r²SCAN relaxation, 11 runs (spin-polarised): from 36 s (20 atoms, 128 k-points, 2 steps) to 2.5 min (20 atoms, 288 k-points, 5 steps) on 16 vCPUs, summing to 14 min.", "r²SCAN single point (20 atoms, 128 k-points, spin-polarised, light settings): 98 s on 16 vCPUs (Intel Xeon).", "r²SCAN single point with band energies (20 atoms, 288 k-points, bands at 164 k-points, spin-polarised): 2.9 min on 16 vCPUs (Intel Xeon).", "Together these used 8.2 vCPU-hours."]}}